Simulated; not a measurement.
{"formula": "Cu4TiTe4", "space_group": "I-42m", "property": "surface energy and band edges", "of": {"face": "(1 1 2)", "terminations": ["Ti, with 4 Te at 0.86 Å beneath it as cut", "Cu, with 2 Cu at 0.09 Å, Cu at 0.18 Å and 4 Te at 0.96 Å beneath it as cut"]}, "method": {"name": "r²SCAN on a slab, with HSE06 for the band edges that are marked so", "program": "dft", "known_error": "In our tests on ten faces, ionisation energies were on average 0.4 eV off in HSE06 and 0.8 in r²SCAN, and up to 1.1 and 1.7 too low (MgO), and seven faces' affinities 0.3 and 0.4 eV off on average, and up to 0.9 and 1.2; the surface energy is untested."}, "notes": ["The band edges are the crystal's own, and leave out the face's states in the gap, which either side may hold.", "The slab's two sides differ, so its energy and stress are their means, and any pair of numbers is in the order of the terminations.", "The slab is bare and stoichiometric. A learned potential (PET-OMat) chose its cut and starting positions, from which r²SCAN relaxed it, with its middle held. A reconstruction may have been missed.", "The values leave out spin–orbit coupling.", "The remaining notes are on the crystal's structure and ground state.", "r²SCAN puts Cu's and Ag's filled d levels too high, so such a compound's gap is typically 0.6 to 1.1 eV too narrow, and can close."], "caution": "Some of these results are doubtful; see the notes after them.", "structure": {"cell": {"a": 5.959, "c": 12.052}, "sites": [["Cu", "4c", 0, 0.5, 0], ["Cu", "4e", 0, 0, 0.2367], ["Ti", "2a", 0, 0, 0], ["Te", "8i", 0.2426, 0.2426, 0.3745]], "relaxed_in": "r²SCAN", "starting_structure": "a calculated one, made by putting other elements into a structure from the Materials Project or the Crystallography Open Database and relaxing it with the learned potential PET-OMat", "slab": {"atoms": 45, "thickness_A": 17.3, "surface_cell": {"a": 7.35, "b": 8.43, "gamma": 90.0}}}, "values": {"mean_surface_energy_J_per_m2": 0.43, "ionisation_energy_eV": [4.24, 5.14], "electron_affinity_eV": [3.17, 4.07], "ionisation_energy_hse06_eV": [4.57, 5.55], "electron_affinity_hse06_eV": [3.01, 3.99], "empty_surface_states_below_conduction_bottom_eV": 0.55, "mean_tensile_surface_stress_averaged_over_directions_N_per_m": 0.0, "outer_atoms_move_out_from_slab_middle_A": [{"Ti": -0.22}, {"Cu": -2.14}]}, "ground_state": {"method": "r²SCAN", "program": "dft", "energy_above_hull_meV_per_atom": 0, "magnetic_order": "none"}, "notes_on_the_results": {"notes": ["Relaxing forms new Cu–Cu bonds of 2.55 Å.", "It moves Cu atoms by up to 2.2 Å, so the values are of a face that has rearranged, and may no longer end as it was cut.", "The surface stress isn't converged with thickness: a thinner slab gives -0.3 N/m.", "The cut breaks 6.5 Cu–Te (2.55 to 2.63 Å) and 1.6 Ti–Te (2.64 Å) bonds per nm², besides 4.8 Cu–Ti (2.85 to 2.98 Å) contacts, for the two new faces together."]}, "run_times": {"this_property": ["The learned potential PET-OMat, first guess at the structure, which DFT may not use (9 atoms): 16 s on 4 vCPUs (Intel Xeon).", "The learned potential PET-OMat, screening and relaxations of candidate slabs, 3 runs (at most 128 atoms): from 33 s (1 face) to 6.0 min (12 faces) on 16 vCPUs (AMD EPYC), summing to 7.4 min.", "r²SCAN relaxation in a fixed cell, 3 runs (cell with vacuum): from 26 s (27 atoms, 9 k-points, 4 steps) to 6.9 min (54 atoms, 6 k-points, 5 steps) on 4 vCPUs (Intel Xeon), summing to 9.2 min.", "r²SCAN relaxation in a fixed cell, 5 runs (cell with vacuum): from 16 s (36 atoms, 9 k-points, 2 steps) to 1.7 min (72 atoms, 6 k-points, 4 steps) on 16 vCPUs, summing to 5.1 min.", "r²SCAN single point, 14 runs: from 5 s (9 atoms, 4×4×4 k-mesh) to 13 min (9 atoms, 1,040 k-points) on 4 vCPUs, summing to 28 min.", "r²SCAN single point, 9 runs (cell with vacuum): from 19 s (54 atoms, 3 k-points) to 2.5 min (36 atoms, 80 k-points) on 16 vCPUs (AMD EPYC), summing to 8.9 min.", "r²SCAN single point with band energies, 4 runs (cell with vacuum): from 33 s (36 atoms, 16 k-points, bands at 17 k-points) to 4.0 min (72 atoms, 6 k-points, bands at 17 k-points) on 16 vCPUs (AMD EPYC), summing to 10 min.", "r²SCAN single point with band energies, 2 runs (9 atoms, bands at 1 k-point): 9 s (75 k-points) and 13 s (32 k-points) on 4 vCPUs (Intel Xeon).", "HSE06 single point with band energies (9 atoms, 75 k-points, bands at 8 k-points): 34 s on 16 vCPUs (AMD EPYC).", "HSE06 single point, 4 runs (cell with vacuum): from 65 s (27 atoms, 9 k-points) to 3.7 min (54 atoms, 4 k-points) on 16 vCPUs (AMD EPYC), summing to 8.4 min.", "Together these used 13 vCPU-hours.", "These runs were for 5 cuts of its faces together."]}}